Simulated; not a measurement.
{"step": "SiH3I* → SiH2I* + H*", "face": "NbSi₂(10-12)", "about": "Part of a network of reactions for the thermal atomic layer deposition of NbSi2 on itself. The slab was cut from the crystal at rev-vdW-DF2's lattice (a = 4.810, c = 6.607 Å), and is 7.6 Å thick, with its lowest 52% of atoms held and Si outermost. In rev-vdW-DF2 it had the lowest surface energy, by only 1 to 3%, of 24 endings of 6 low-index faces that aren't polar, each in its smallest cell, at chemical potentials midway between those of the film's equilibria with its two neighbouring solids. In rev-vdW-DF2's tests of this slab with Cl, CO and an adatom, a finer k-mesh than the energies' moved an energy of adsorption by up to 0.006 eV (0.5%), a wider cell (where the site was the same) by 0.01 eV (1.0%), and more held layers by 0.03 eV (2.5%), where the percentages are of those energies' mean size.", "method": "Plane-wave PAW DFT in our DFT code. rev-vdW-DF2 made the structures and vibrations, from starts that learned potentials proposed, and r²SCAN+rVV10, optB88-vdW and RPBE are single points on those structures. optB88-vdW is close kin to rev-vdW-DF2, so their agreement shows little, and RPBE has no dispersion, so it binds large fragments too weakly. A star marks what is adsorbed. Each fragment is alone in its cell on a clean face, where a film that grows is crowded and rough. Energies are electronic, with no zero-point energy unless they say so. The slab is Nb27Si60, with its lowest 45 atoms held, in a cell of 1.53 nm² by 25 Å, with a dipole correction. Its k-mesh is 2×2 shifted for structures and 3×3 shifted for energies, which are extrapolated from a Gaussian smearing of 0.2 eV. Each energy had a search for lower electronic states. rev-vdW-DF2's also tested for a magnet, and the other methods have spin only where it found one. Wavenumbers are with the slab held still, so by the reduced mass the stretch of a bond to one of its atoms is too low, by up to about half where that atom is much the lighter. Reactants and products are each at their lowest found, and apart, from runs that aren't among those timed here. For a metal complex that any cycle doses, a whole silane, H2, O2, O3 and N2O, that is only among the forms in which it lands from the gas. Free molecules and solids were relaxed in rev-vdW-DF2 too, in cells and meshes of their own, and each method has one cutoff for them and the slab. Atoms count as bonded within 1.22 times the sum of their covalent radii plus 0.1 Å, and hollows of different stacking aren't told apart.", "search": "The learned potential PET-MAD began 18 scans and 40 guesses with the bonds half made, and refined the lowest, which it also tried at 24 other places. Another learned potential climbed from 32 copies of the lowest tops. DFT tried 2 of the lowest paths, and a lower one may exist. Moves between sites and conformers are taken to be faster than the step. One calculator jumped between all these structures, which is the likely cause of any warning on its trajectory's energy.", "known_errors": ["Against 15 barriers of small molecules on Ru, Rh, Ir and NiAl, derived from measurements (three are those of functionals that match molecular beams, one of them RPBE), the mean absolute error was 0.41 eV (46% of the mean size) in rev-vdW-DF2, 0.50 (55%) in r²SCAN+rVV10, 0.35 (39%) in optB88-vdW and 0.16 (18%) in RPBE. On average rev-vdW-DF2 put the 7 from the gas 0.56 eV (77%) too low, the 5 splittings on the surface 0.29 eV (31%) too low and the 3 recombinations 0.28 eV (22%) too high. In rev-vdW-DF2, 29 differences between them of over 0.2 eV (0.87 on average) were 58% off, and 86% had the right sign. So rev-vdW-DF2 missed our pass mark (0.2 eV and 25%, with differences under 50% off and 85% right in sign). RPBE met it. Trends between faces are barely tested. No measured case had a halogen, a precursor or a large ligand, or was on Mo or a silicide.", "A random 162 steps were searched again on PET-MAD alone, about three times as hard and from another seed. In rev-vdW-DF2 its top was over 0.1 eV lower (about 14% of a typical barrier) in 24, and that much higher in 11. Only 10 of the lower ones were converged saddles that lead to the products, and those were at most 0.5 eV lower.", "As a test of the program alone, VASP made r²SCAN+rVV10 single points on the same structures for 1099 steps of smaller fragments without spin. Its barriers differed from our DFT code's by a mean 0.004 eV (0.6% of their mean size), and by at most 0.03."], "outcome": "The top is a saddle that was converged on DFT's forces, with a negative curvature along its mode. DFT relaxations from its two sides gave the structures before and after it. Those could stop at 0.05 eV/Å, so either may be a shelf and no true minimum. The saddle's mode hardly changes the reacting Si–H distance, so it's mainly another motion, such as a turn, a slide or an approach to the slab.", "top_above_the_reactants_eV": {"rev-vdW-DF2": 0.12, "r²SCAN+rVV10": 0.14, "optB88-vdW": 0.13, "RPBE": 0.19, "range": "0.07 eV, 48% of their mean size (0.02 eV without RPBE)"}, "top_above_the_free_molecule_eV": {"rev-vdW-DF2": -0.39, "r²SCAN+rVV10": -0.39, "optB88-vdW": -0.4, "RPBE": 0.39, "range": "0.79 eV, 201% of their mean size (0.01 eV without RPBE)", "signs": "differ, but only by RPBE's"}, "reaction_energy_eV": {"rev-vdW-DF2": -1.32, "r²SCAN+rVV10": -1.39, "optB88-vdW": -1.09, "RPBE": -1.08, "range": "0.31 eV, 25% of their mean size (0.30 eV without RPBE)", "signs": "agree"}, "rates": {"about": "By transition-state theory, at kT/h over the highest in free energy of the top and the two sides, with no tunnelling, diffusion or count of equivalent paths. Where two fragments meet, a constant is per site, and is to be multiplied by both coverages. The adsorbate's atoms vibrate harmonically on a rigid slab, with imaginary modes and those under 50 cm⁻¹ raised to that, which understates the entropy of what is loosely bound.", "°C": [200, 300, 400], "forward": {"rev-vdW-DF2_zero_point_change_to_the_top_eV": -0.02, "rev-vdW-DF2_prefactor_over_the_top_at_300_°C_per_s": "1.2e+12", "log10_rate_constant_per_s": {"rev-vdW-DF2": [10.9, 11.1, 11.3], "r²SCAN+rVV10": [10.8, 11.0, 11.2], "optB88-vdW": [10.9, 11.1, 11.2], "RPBE": [10.2, 10.5, 10.8], "range": [0.7, 0.6, 0.5], "range_without_RPBE": [0.1, 0.1, 0.1]}}, "backward": {"rev-vdW-DF2_zero_point_change_to_the_top_eV": 0.04, "rev-vdW-DF2_prefactor_over_the_top_at_300_°C_per_s": "2.7e+13", "log10_rate_constant_per_s": {"rev-vdW-DF2": [-2.5, 0.3, 2.3], "r²SCAN+rVV10": [-3.3, -0.3, 1.8], "optB88-vdW": [0.0, 2.4, 4.1], "RPBE": [-0.5, 2.0, 3.7], "range": [3.3, 2.7, 2.3], "range_without_RPBE": [3.3, 2.7, 2.3]}}, "from_the_gas": {"about": "Of an ideal gas that is trapped at every collision, and then either leaves or takes this step, on 15 sites a nm².", "collisions_per_site_and_s_at_10_Pa": [6400.0, 5800.0, 5400.0], "log10_chance_per_collision": {"rev-vdW-DF2": [-0.2, -0.5, -0.8], "r²SCAN+rVV10": [-0.2, -0.5, -0.8], "optB88-vdW": [-0.2, -0.4, -0.7], "RPBE": [-8.1, -7.2, -6.5], "range": [7.9, 6.8, 5.8], "range_without_RPBE": [0.0, 0.1, 0.1]}}}, "in_rev-vdW-DF2": {"apart": {"SiH3I*": "I to 1 Nb", "H*": "H to 1 Nb and 1 Si", "SiH2I*": "Si to 2 Nb and 2 Si; H to 1 Nb; I to 1 Nb and 1 Si"}, "along_the_path": {"before": {"eV_against_the_top_on_the_structures_mesh": -0.01, "parting_Si1–H2_Å": 1.49, "bonded": "I to 1 Nb"}, "top": {"eV_against_the_top_on_the_structures_mesh": 0.0, "parting_Si1–H2_Å": 1.51, "bonded": "I to 1 Nb"}, "after": {"eV_against_the_top_on_the_structures_mesh": -0.55, "parting_Si1–H2_Å": 2.35, "bonded": "Si to 1 Nb and 1 Si; H to 1 Nb and 1 Si; I to 1 Nb"}}, "at_the_top": {"bonds_to_the_slab_Å": {"I5–Nb(s)": [3.28]}, "own_bonds_Å": {"Si1–H2": 1.51, "Si1–H3": 1.49, "Si1–H4": 1.49, "Si1–I5": 2.5}, "bader_charge_e": 0.01, "bader_charges_e": {"Si1": 2.4, "H2": -0.65, "H3": -0.63, "H4": -0.63, "I5": -0.48}, "work_function_eV": {"clean": 4.98, "with_it": 4.47}, "d_band_centre_of_the_bonded_atoms_when_clean_eV": 0.61, "largest_move_of_a_slab_atom_Å": 0.11, "wavenumbers_cm-1": "23i 31 40 61 69 253 315 511 531 799 845 896 1975 2152 2191", "structure_Å": "Si1 0.00 0.00 2.86; H2 0.98 -0.37 1.78; H3 -1.12 -0.97 2.98; H4 0.70 0.20 4.16; I5 -0.90 2.21 2.14; Nb(s) -0.46 2.18 -1.11"}}, "notes": ["SiH3I* is taken as it lands from the gas, with no full bond from its Si to the slab. A form with one may be much lower, and may be the one in which it lands on another face.", "In RPBE the reactant lies above the free molecule at this structure, so that method's rates here mean little."], "doubts": ["Some of these results are doubtful; see the notes after them."], "notes_on_the_results": {"doubts": ["SiH2I* is 0.26 eV higher in rev-vdW-DF2 in the lowest pose found with no bond past the usual limit.", "On PET-MAD the molecule broke as it landed in 9 of 40 tries, so it probably also has a faster way to split than this one."]}, "run_times": ["a search for a fragment's poses with the learned potential PET-MAD (92 atoms): 251 s on 16 vCPUs (AMD EPYC).", "a search for a step's saddles with the learned potential PET-MAD (92 atoms): 1,756 s on 16 vCPUs (AMD EPYC).", "rev-vdW-DF2 search for a saddle and its ends in our DFT code, with the learned potential PET-MAD choosing the steps, 2 runs (92 atoms): 578 to 1,354 s each on 16 vCPUs (AMD EPYC, Intel Xeon).", "rev-vdW-DF2 relaxation of a slab in our DFT code (87 atoms): 33 s on 16 vCPUs (AMD EPYC).", "rev-vdW-DF2 single point on a slab in our DFT code, with a search for lower electronic states, 3 runs (87 to 92 atoms): 16 to 197 s each on 16 vCPUs (AMD EPYC).", "r²SCAN+rVV10 single point on a slab in our DFT code, with a search for lower electronic states, 2 runs (87 to 92 atoms): 89 to 361 s each on 16 vCPUs (AMD EPYC, Intel Xeon).", "optB88-vdW single point on a slab in our DFT code, with a search for lower electronic states, 2 runs (87 to 92 atoms): 48 to 71 s each on 16 vCPUs (AMD EPYC, Intel Xeon).", "RPBE single point on a slab in our DFT code, with a search for lower electronic states, 2 runs (87 to 92 atoms): 24 to 69 s each on 16 vCPUs (AMD EPYC, Intel Xeon).", "searches for saddles and their ends with a learned potential, and not DFT (92 atoms): 6 s on one shared H100.", "rev-vdW-DF2 force constants of an adsorbate by finite differences in our DFT code (92 atoms): 408 s on 16 vCPUs (AMD EPYC)."]}